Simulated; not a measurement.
{"formula": "KEu2CuS6", "space_group": "Fddd", "property": "relaxed structure and formation energy", "method": {"name": "r²SCAN", "program": "dft", "known_error": "On compounds other than oxides and halides in our tests, it missed measured formation enthalpies by 0.06 eV per atom and volumes by 1.6% on average. Its competing phases and elements may have used any of our builds. Put on one zero, their energies agreed within 0.13 meV per atom in nine of ten, but about one magnetic run in fifty ended in another state."}, "notes": ["The hull is built from a list of measured and predicted phases of these elements, in the same method. Most of those were relaxed by a learned potential and then loosely by DFT, which in a few left the potential's cell as it was.", "In our tests the cohesive energies of 22 transition metals missed by 0.4 eV per atom on average, and a compound carries its elements' errors in proportion.", "The states at the Fermi level are averaged over about 0.1 eV.", "A label such as Eu1 counts that element's sites, in the structure's order.", "Our list of phases has no other structure of this formula, so none was compared.", "r²SCAN can make the volume of a compound of divalent Eu 5% too small.", "r²SCAN can choose the wrong magnetic order in a metal."], "caution": "Some of these results are doubtful; see the notes after them.", "structure": {"origin_choice": 2, "cell": {"a": 8.254, "b": 11.014, "c": 42.484}, "sites": [["K", "16f", 0.125, 0.3622, 0.125], ["Eu", "16g", 0.125, 0.125, 0.0293], ["Eu", "16g", 0.125, 0.125, 0.5349], ["Cu", "16g", 0.125, 0.125, 0.4579], ["S", "32h", 0.1126, 0.3735, 0.015], ["S", "32h", 0.1105, 0.2907, 0.3236], ["S", "32h", 0.1049, 0.2739, 0.831]], "relaxed_in": "r²SCAN", "before_relaxation": {"source": "a calculated one from the Materials Project", "space_group": "Fddd", "origin_choice": 2, "cell": {"a": 8.262, "b": 10.821, "c": 42.638}, "sites": [["K", "16f", 0.125, 0.374, 0.125], ["Eu", "16g", 0.125, 0.125, 0.0318], ["Eu", "16g", 0.125, 0.125, 0.5343], ["Cu", "16g", 0.125, 0.125, 0.4593], ["S", "32h", 0.1093, 0.3735, 0.015], ["S", "32h", 0.1198, 0.2826, 0.3232], ["S", "32h", 0.1241, 0.2783, 0.8299]]}}, "values": {"formation_energy_eV_per_atom": -1.315, "energy_above_hull_meV_per_atom": 34, "cohesive_energy_eV_per_atom": 4.0, "band_gap_eV": 0.0, "states_at_fermi_level_per_eV_per_atom": 0.69, "unenhanced_sommerfeld_coefficient_mJ_per_K2_per_mol_of_atoms": 1.62, "density_g_per_cm3": 4.12, "volume_Å3_per_atom": 24.14, "magnetic_order": "ferromagnetic", "kind_of_order_is_decided_in_this_method": false, "net_moment_μB_per_formula_unit": 12.0, "dimensions_of_bonding": 3, "is_polar": false, "nearest_neighbours_Å": {"S–S": 2.09, "Cu–S": 2.27, "Eu–S": 2.81, "K–S": 3.2}, "neighbours": {"K": "8 S at 3.20 to 3.66 Å [KS₈ cube]", "Eu1": "8 S (6 at 2.81 to 2.87 and 2 at 3.32 Å)", "Eu2": "8 S (4 at 2.89, 2 at 2.90 and 2 at 2.95 Å) and 1 Cu at 3.27 Å", "Cu": "4 S (2 at 2.27 and 2 at 2.33 Å) and 1 Eu at 3.27 Å [CuS₄ tetrahedron, angles 90 to 119°]", "S1": "1 Cu at 2.27 Å and 4 Eu at 2.81 to 2.90 Å", "S2": "1 S at 2.09 Å, 2 Eu at 2.86 and 2.89 Å and 2 K at 3.37 and 3.66 Å", "S3": "1 S at 2.09 Å, 1 Cu at 2.33 Å (S–S–Cu 125°), 2 Eu at 2.95 and 3.32 Å and 2 K at 3.20 and 3.27 Å"}, "lowest_mixture_of_other_formulas": [{"formula": "Eu2CuS3", "space_group": "Pnma", "share_of_atoms": 0.6, "formation_energy_eV_per_atom": -1.831, "structure_is_by_analogy": true}, {"formula": "KS3", "space_group": "P2_1/c", "share_of_atoms": 0.4, "formation_energy_eV_per_atom": -0.625, "structure_is_from": "the Materials Project"}], "energy_above_that_mixture_meV_per_atom": 34}, "notes_on_the_results": {"notes": ["DFT reaches this structure both by itself and after a learned potential has taken the relaxation's first steps. No distortion of lower symmetry was looked for, except any that an order of spins or orbitals brings, so the crystal may be unstable against one.", "Through its 8 S, Eu1 shares faces with 2 Eu, edges with 4 Eu and 2 Cu, and corners with 2 Eu and 2 Cu. Through its 8 S, Eu2 shares faces with 2 Eu, edges with 4 Eu and 3 Cu, and corners with 2 Eu. Through its 4 S, Cu shares edges with 5 Eu, and corners with 2 Eu. That count leaves out K.", "The formation energy is relative to bcc K, distorted bcc Eu (antiferromagnetic in r²SCAN), fcc Cu and orthorhombic S₈.", "The relaxed crystal is itself among the listed phases, one from the Materials Project, and the Materials Project or the COD lists a sample in its space group.", "The magnetic order is undecided, since the lowest states are too close to rank with confidence.", "It has no gap, as the valence and conduction bands overlap, by at least 0.07 eV. r²SCAN puts europium's filled 4f states too high, which often closes a gap, and then makes its magnetic order unreliable. In that functional the crystal's electrons nearly fill whole bands, so the real one may well be a semiconductor."]}, "run_times": {"relaxation_and_ground_state": ["The learned potential PET-OMat, first guess at the structure, which DFT may not use (40 atoms): 10 s on 4 vCPUs (Intel Xeon).", "r²SCAN single point, 45 runs (spin-polarised): from 23 s (40 atoms, 15 k-points) to 6.2 min (160 atoms, 24 k-points, light settings) on 16 vCPUs, summing to 54 min.", "r²SCAN relaxation, 2 runs (40 atoms, spin-polarised): 31 s (15 k-points, 6 steps) and 98 s (40 k-points, 7 steps) on 16 vCPUs (AMD EPYC).", "r²SCAN single point with band energies, 4 runs (40 atoms, 96 k-points, spin-polarised): from 80 s (bands at 20 k-points) to 2.7 min (bands at 64 k-points) on 16 vCPUs (AMD EPYC), summing to 7.2 min.", "Together these used 17 vCPU-hours."]}}